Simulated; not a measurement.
{"formula": "Ce3FeAlS7", "space_group": "P6_3", "property": "a calculation that gave no result", "of": {"calculation": "magnetocrystalline anisotropy", "settings": {"functional": "r2SCAN", "self-consistent": false}}, "method": {"name": "magnetocrystalline anisotropy, for the crystal as relaxed in r²SCAN", "program": "dft"}, "notes": ["The remaining notes are on the crystal's structure and ground state.", "r²SCAN leaves the 4f electron of trivalent Ce at the Fermi level, which can make an insulator a metal. A partly filled 4f shell has several states in r²SCAN, and a calculation can end in one that is up to 0.1 eV per atom above the lowest.", "Beside the open 4f shell of trivalent Ce, Eu or Yb, the gap in r²SCAN usually opens at the 4f levels, and was 4 to 8 times too narrow in our tests on five oxides.", "r²SCAN can choose the wrong magnetic order, or give one to a crystal that really has none."], "caution": "The crystal's structure or ground state is in some doubt; see the notes after the results.", "structure": {"cell": {"a": 10.041, "c": 6.113}, "sites": [["Ce", "6c", 0.1444, 0.3741, 0], ["Fe", "2a", 0, 0, 0.3035], ["Al", "2b", "1/3", "2/3", 0.422], ["S", "2b", "1/3", "2/3", 0.7856], ["S", "6c", 0.0913, 0.2307, 0.5613], ["S", "6c", 0.0983, 0.5778, 0.2759]], "relaxed_in": "r²SCAN", "starting_structure": "a calculated one from the Materials Project"}, "ground_state": {"method": "r²SCAN", "program": "dft", "energy_above_hull_meV_per_atom": 0, "magnetic_order": "ferrimagnetic"}, "notes_on_the_results": {"notes": ["The anisotropy is not settled, since the spins' response to spin–orbit coupling comes out unstable. An unstable response may be the method's fault, or the calculated collinear order may be no minimum.", "The remaining notes are on the crystal's structure and ground state.", "Its opposed Ce and Fe moments are equal, as in an antiferromagnet, and it counts as ferrimagnetic only because the cell that was calculated lacks the symmetry that relates their sites in the structure that is given.", "In its magnetic order, a distortion strains the crystal by up to 0.6% and shifts atoms by up to 0.05 Å, which is averaged out in the structure that is given."]}, "run_times": {"this_calculation": ["r²SCAN single point with force-theorem magnetic anisotropy, stopped by an error, 3 runs (24 atoms, 45 k-points, spin-polarised): 16 to 32 min each on 16 vCPUs (AMD EPYC), summing to 75 min."]}}